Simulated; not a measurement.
{"material": "TiPt₃ on ZnSe(001)", "family": "metallic compounds on III–V and II–VI semiconductors", "design": {"semiconductor": "ZnSe", "face": "(001)", "contact": "TiPt3"}, "name": "TiPt₃ on ZnSe(001)", "semiconductor": "ZnSe", "semiconductor_face": "(001)", "contact": "TiPt3", "contact_structure": "relaxed from COD 1539263", "contact_space_group": "Pm-3m", "spin": "none, so any magnetic order is left out", "terminating_element": null, "segregated_element": null, "method": "Periodic cells of alternating semiconductor and contact, each with two interfaces and its own orientation of the contact, which takes the strain. The learned potential PET-MAD chose each cell's endings and arrangement. Our DFT code then relaxed all but the semiconductor's middle in r²SCAN (PAW, 480 eV). A barrier joins r²SCAN's Fermi level to the bulk's HSE06 band edges through the electrostatic potential in that middle, with spin–orbit coupling in the valence edge. It and the interface energy are means of the cell's two interfaces. The interface energy is against the bulk semiconductor and the strained contact, whose strain energy is the learned potential's, at the chemical potentials given, and against the pure element for any added atoms. A relaxation has settled once its forces are under 0.12 eV/Å and the next step promises under 0.03 eV, or once they are under 0.35 eV/Å and two steps have gained under 0.03 eV.", "check_against_measurements": {"summary": "This method failed its comparison with measurements on such contacts. Against 47 published barriers of cleanly laid contacts on III–V crystals, nearly all pure metals and two on an antimony-covered face, it was 0.30 eV off (root mean square), and 0.19 eV too low on average. The difference between two contacts on one crystal was 0.22 eV off, which is worse than the 0.17 eV of predicting none, though the difference between two semiconductors under one metal did beat that. These compounds, the ordered alloys and interface energies are unchecked. So these values are this method's, and aren't known to be a real contact's.", "properties": {}}, "notes": ["every interface is clean and at 0 K; the search lets the outer 3 to 4 Å of each crystal mix, which for a reactive metal can take up most or all of the contact, as that may be only 11 Å thick", "the search is short and can miss the lowest arrangement, and the barriers have no image lowering or band bending", "the k-mesh is shifted to leave out the zone's centre, so states at a band's very edge aren't sampled; a negative barrier means that the Fermi level lies in the band, and its size is rough", "VASP supplied the band edges' small steps from the k-mesh to the true extrema, and the spin–orbit shift", "the comparison with measurements above has no II–VI crystal; in a separate one, electron barriers on ZnS, ZnTe and CdTe were nearly 0.4 eV too low"], "electron_barrier_eV": 1.24, "hole_barrier_eV": 1.05, "hse06_band_gap_eV": 2.29, "interface_energy_J_per_m2": 1.25, "values_are": "means over the cells", "cells_without_a_result": 0, "barrier_standard_error_eV": 0.11, "barrier_standard_error_is": "from these cells' scatter", "chemical_potentials_against_the_elements_eV": {"Zn": -0.85, "Se": -0.85, "Ti": -1.84, "Pt": -0.61}, "cells": [{"contact_face": "(100)", "contact_strains_percent": [2.2, 2.2], "area_angstrom2": 64.2, "formula": "Pt44Se28Ti12Zn32", "electron_barrier_eV": 1.13, "hole_barrier_eV": 1.16, "interface_energy_J_per_m2": 1.12, "k_mesh": [4, 4, 1], "largest_force_eV_per_angstrom": 0.036, "relaxation_settled": true, "thickest_mixed_layer_angstrom": 0.0, "contact_atoms": 56, "contact_atoms_over_3.6_angstrom_from_the_semiconductors": 40, "structure_from_the_learned_potential": {"lattice_angstrom": [[8.015, 0.0, 0.0], [0.0, 8.015, 0.0], [1.994, -1.993, 34.931]], "species": ["Pt", "Pt", "Pt", "Pt", "Ti", "Ti", "Ti", "Ti", "Pt", "Pt", "Pt", "Pt", "Pt", "Pt", "Pt", "Pt", "Zn", "Zn", "Zn", "Zn", "Se", "Se", "Se", "Se", "Zn", "Zn", "Zn", "Zn", "Se", "Se", "Se", "Se", "Zn", "Zn", "Zn", "Zn", "Se", "Se", "Se", "Se", "Zn", "Zn", "Zn", "Zn", "Se", "Se", "Se", "Se", "Zn", "Zn", "Zn", "Zn", "Se", "Se", "Se", "Se", "Zn", "Zn", "Zn", "Zn", "Se", "Se", "Se", "Se", "Zn", "Zn", "Zn", "Zn", "Se", "Se", "Se", "Se", "Zn", "Zn", "Zn", "Zn", "Pt", "Pt", "Pt", "Pt", "Pt", "Pt", "Pt", "Pt", "Ti", "Ti", "Ti", "Ti", "Pt", "Pt", "Pt", "Pt", "Pt", "Pt", "Pt", "Pt", "Pt", "Pt", "Pt", "Pt", "Ti", "Ti", "Ti", "Ti", "Pt", "Pt", "Pt", "Pt", "Pt", "Pt", "Pt", "Pt", "Pt", "Pt", "Pt", "Pt"], "cartesian_positions_angstrom": [[6.012, 6.009, -13.652], [6.012, 2.002, -13.652], [2.005, 6.009, -13.652], [2.005, 2.002, -13.652], [4.011, 8.012, -13.515], [0.003, 4.005, -13.515], [4.011, 4.005, -13.514], [0.003, 8.012, -13.514], [6.014, 4.008, -11.766], [2.007, 4.008, -11.766], [2.007, 8.015, -11.766], [6.014, 8.015, -11.766], [4.009, 6.012, -11.75], [4.009, 2.004, -11.75], [8.016, 2.005, -11.75], [8.016, 6.012, -11.75], [6.013, 2.006, -10.014], [2.006, 2.006, -10.014], [2.006, 6.013, -10.014], [6.013, 6.013, -10.014], [2.006, 0.0, -8.514], [6.013, 0.0, -8.514], [6.013, 4.007, -8.514], [2.006, 4.008, -8.514], [0.002, -0.001, -7.087], [4.009, -0.001, -7.086], [0.002, 4.006, -7.086], [4.01, 4.006, -7.086], [4.007, 6.01, -5.673], [4.007, 2.003, -5.672], [0.0, 6.01, -5.673], [0.0, 2.003, -5.672], [6.011, 2.004, -4.25], [6.011, 6.011, -4.25], [2.004, 2.004, -4.25], [2.004, 6.011, -4.25], [6.011, 4.007, -2.834], [6.011, 8.014, -2.834], [2.004, 4.007, -2.834], [2.004, 8.014, -2.834], [0.0, 8.014, -1.417], [0.0, 4.007, -1.417], [4.007, 8.014, -1.417], [4.007, 4.007, -1.417], [0.0, 2.004, 0.0], [0.0, 6.011, 0.0], [4.007, 2.004, 0.0], [4.007, 6.011, 0.0], [2.004, 6.011, 1.417], [2.004, 2.004, 1.417], [6.011, 6.011, 1.417], [6.011, 2.004, 1.417], [2.004, 8.014, 2.834], [2.004, 4.007, 2.834], [6.011, 8.014, 2.834], [6.011, 4.007, 2.834], [4.007, 4.007, 4.25], [4.007, 8.014, 4.25], [0.0, 4.007, 4.25], [0.0, 0.0, 4.25], [4.006, 6.01, 5.672], [4.006, 2.003, 5.672], [-0.001, 6.01, 5.673], [-0.001, 2.003, 5.673], [6.01, 6.012, 7.085], [6.01, 2.005, 7.085], [2.003, 6.012, 7.085], [2.003, 2.004, 7.085], [1.998, 4.008, 8.511], [6.006, 4.008, 8.512], [6.005, 8.014, 8.512], [1.999, 0.0, 8.513], [8.009, 0.007, 10.012], [4.001, 4.014, 10.012], [-0.003, 4.015, 10.012], [4.004, 0.008, 10.012], [4.002, 6.019, 11.75], [-0.006, 2.012, 11.75], [-0.006, 6.019, 11.751], [4.002, 2.012, 11.751], [1.999, 0.01, 11.764], [6.006, 4.017, 11.764], [1.999, 4.017, 11.768], [6.006, 0.01, 11.768], [1.997, 6.022, 13.511], [6.004, 2.015, 13.511], [1.995, 2.01, 13.512], [6.002, 6.016, 13.512], [8.006, 4.015, 13.653], [4.001, 4.016, 13.653], [-0.006, 0.009, 13.653], [3.998, 0.008, 13.653], [4.002, 2.013, 15.566], [4.002, 6.02, 15.567], [-0.006, 2.013, 15.566], [-0.006, 6.02, 15.566], [1.998, 4.014, 15.564], [1.998, 0.007, 15.565], [6.005, 4.015, 15.565], [6.005, 0.008, 15.564], [1.995, 2.013, 17.464], [1.995, 6.019, 17.464], [6.002, 2.012, 17.464], [6.003, 6.02, 17.464], [4.0, 4.016, 17.466], [4.0, 0.008, 17.466], [-0.008, 4.016, 17.466], [-0.008, 0.008, 17.466], [4.0, 2.014, 19.366], [4.0, 6.021, 19.366], [-0.008, 2.014, 19.366], [-0.008, 6.021, 19.366], [1.997, 4.017, 19.365], [1.997, 0.01, 19.365], [6.004, 4.016, 19.366], [6.004, 0.009, 19.366]]}, "structure_relaxed_in_r2scan": {"lattice_angstrom": [[8.015, 0.0, 0.0], [0.0, 8.015, 0.0], [1.993, -2.0, 34.878]], "species": ["Pt", "Pt", "Pt", "Pt", "Ti", "Ti", "Ti", "Ti", "Pt", "Pt", "Pt", "Pt", "Pt", "Pt", "Pt", "Pt", "Zn", "Zn", "Zn", "Zn", "Se", "Se", "Se", "Se", "Zn", "Zn", "Zn", "Zn", "Se", "Se", "Se", "Se", "Zn", "Zn", "Zn", "Zn", "Se", "Se", "Se", "Se", "Zn", "Zn", "Zn", "Zn", "Se", "Se", "Se", "Se", "Zn", "Zn", "Zn", "Zn", "Se", "Se", "Se", "Se", "Zn", "Zn", "Zn", "Zn", "Se", "Se", "Se", "Se", "Zn", "Zn", "Zn", "Zn", "Se", "Se", "Se", "Se", "Zn", "Zn", "Zn", "Zn", "Pt", "Pt", "Pt", "Pt", "Pt", "Pt", "Pt", "Pt", "Ti", "Ti", "Ti", "Ti", "Pt", "Pt", "Pt", "Pt", "Pt", "Pt", "Pt", "Pt", "Pt", "Pt", "Pt", "Pt", "Ti", "Ti", "Ti", "Ti", "Pt", "Pt", "Pt", "Pt", "Pt", "Pt", "Pt", "Pt", "Pt", "Pt", "Pt", "Pt"], "cartesian_positions_angstrom": [[6.013, 6.011, -13.646], [6.013, 2.004, -13.646], [2.005, 6.011, -13.646], [2.005, 2.004, -13.646], [4.01, 8.014, -13.476], [0.002, 4.007, -13.476], [4.01, 4.007, -13.476], [0.002, 8.014, -13.476], [6.013, 4.007, -11.741], [2.006, 4.007, -11.741], [2.006, 8.014, -11.741], [6.013, 8.014, -11.741], [4.01, 6.011, -11.753], [4.01, 2.003, -11.753], [8.017, 2.003, -11.753], [8.017, 6.01, -11.753], [6.013, 2.004, -10.018], [2.006, 2.004, -10.018], [2.006, 6.011, -10.018], [6.013, 6.011, -10.018], [2.005, 0.0, -8.511], [6.012, 0.0, -8.511], [6.012, 4.007, -8.511], [2.005, 4.007, -8.511], [0.002, -0.0, -7.096], [4.009, -0.0, -7.096], [0.002, 4.007, -7.096], [4.009, 4.007, -7.096], [4.008, 6.011, -5.673], [4.008, 2.003, -5.673], [0.0, 6.011, -5.673], [0.0, 2.003, -5.673], [6.011, 2.004, -4.25], [6.011, 6.011, -4.25], [2.004, 2.004, -4.25], [2.004, 6.011, -4.25], [6.011, 4.007, -2.834], [6.011, 8.014, -2.834], [2.004, 4.007, -2.834], [2.004, 8.014, -2.834], [0.0, 8.014, -1.417], [0.0, 4.007, -1.417], [4.007, 8.014, -1.417], [4.007, 4.007, -1.417], [0.0, 2.004, 0.0], [0.0, 6.011, 0.0], [4.007, 2.004, 0.0], [4.007, 6.011, 0.0], [2.004, 6.011, 1.417], [2.004, 2.004, 1.417], [6.011, 6.011, 1.417], [6.011, 2.004, 1.417], [2.004, 8.014, 2.834], [2.004, 4.007, 2.834], [6.011, 8.014, 2.834], [6.011, 4.007, 2.834], [4.007, 4.007, 4.25], [4.007, 8.014, 4.25], [0.0, 4.007, 4.25], [0.0, 0.0, 4.25], [4.004, 6.011, 5.675], [4.005, 2.004, 5.675], [-0.003, 6.011, 5.675], [-0.003, 2.004, 5.675], [6.008, 6.011, 7.101], [6.008, 2.004, 7.101], [2.001, 6.011, 7.101], [2.001, 2.004, 7.101], [1.997, 4.007, 8.518], [6.004, 4.007, 8.519], [6.004, 8.015, 8.518], [1.997, 0.0, 8.519], [8.007, 0.002, 10.028], [4.0, 4.01, 10.028], [-0.007, 4.01, 10.028], [4.0, 0.002, 10.028], [3.999, 6.014, 11.766], [-0.009, 2.006, 11.766], [-0.009, 6.014, 11.766], [3.999, 2.006, 11.766], [1.995, 0.003, 11.754], [6.003, 4.01, 11.754], [1.995, 4.01, 11.754], [6.003, 0.003, 11.754], [1.995, 6.014, 13.489], [6.002, 2.007, 13.489], [1.995, 2.007, 13.489], [6.002, 6.014, 13.489], [8.006, 4.01, 13.66], [3.999, 4.01, 13.66], [-0.008, 0.003, 13.66], [3.998, 0.003, 13.66], [3.998, 2.007, 15.559], [3.998, 6.014, 15.559], [-0.009, 2.007, 15.559], [-0.009, 6.014, 15.559], [1.995, 4.011, 15.548], [1.995, 0.004, 15.549], [6.002, 4.011, 15.549], [6.002, 0.004, 15.548], [1.995, 2.007, 17.448], [1.995, 6.014, 17.448], [6.002, 2.007, 17.448], [6.002, 6.015, 17.448], [3.998, 4.011, 17.448], [3.998, 0.004, 17.448], [-0.009, 4.011, 17.448], [-0.009, 0.004, 17.448], [3.999, 2.007, 19.346], [3.998, 6.015, 19.346], [-0.009, 2.007, 19.346], [-0.009, 6.015, 19.346], [1.995, 4.011, 19.336], [1.995, 0.004, 19.336], [6.002, 4.011, 19.336], [6.002, 0.004, 19.336]]}}, {"contact_face": "(100)", "contact_strains_percent": [2.2, 2.2], "area_angstrom2": 80.3, "formula": "Pt55Se40Ti15Zn48", "electron_barrier_eV": 1.35, "hole_barrier_eV": 0.94, "interface_energy_J_per_m2": 1.38, "k_mesh": [4, 4, 1], "largest_force_eV_per_angstrom": 0.064, "relaxation_settled": true, "thickest_mixed_layer_angstrom": 0.0, "contact_atoms": 70, "contact_atoms_over_3.6_angstrom_from_the_semiconductors": 44, "structure_from_the_learned_potential": {"lattice_angstrom": [[4.007, 8.015, 0.0], [-8.015, 4.007, 0.0], [-3.943, 1.134, 38.338]], "species": ["Pt", "Pt", "Pt", "Pt", "Pt", "Ti", "Ti", "Ti", "Ti", "Ti", "Pt", "Pt", "Pt", "Pt", "Pt", "Pt", "Pt", "Pt", "Pt", "Pt", "Zn", "Zn", "Zn", "Zn", "Zn", "Zn", "Zn", "Se", "Se", "Se", "Se", "Se", "Zn", "Zn", "Zn", "Zn", "Zn", "Se", "Se", "Se", "Se", "Se", "Zn", "Zn", "Zn", "Zn", "Zn", "Se", "Se", "Se", "Se", "Se", "Zn", "Zn", "Zn", "Zn", "Zn", "Se", "Se", "Se", "Se", "Se", "Zn", "Zn", "Zn", "Zn", "Zn", "Se", "Se", "Se", "Se", "Se", "Zn", "Zn", "Zn", "Zn", "Zn", "Se", "Se", "Se", "Se", "Se", "Zn", "Zn", "Zn", "Zn", "Zn", "Se", "Se", "Se", "Se", "Se", "Zn", "Zn", "Zn", "Zn", "Zn", "Se", "Se", "Se", "Se", "Se", "Zn", "Zn", "Zn", "Zn", "Zn", "Zn", "Pt", "Pt", "Pt", "Pt", "Pt", "Pt", "Pt", "Pt", "Pt", "Pt", "Ti", "Ti", "Ti", "Ti", "Ti", "Pt", "Pt", "Pt", "Pt", "Pt", "Pt", "Pt", "Pt", "Pt", "Pt", "Pt", "Pt", "Pt", "Pt", "Pt", "Ti", "Ti", "Ti", "Ti", "Ti", "Pt", "Pt", "Pt", "Pt", "Pt", "Pt", "Pt", "Pt", "Pt", "Pt", "Pt", "Pt", "Pt", "Pt", "Pt"], "cartesian_positions_angstrom": [[2.337, 6.558, -16.884], [-6.418, 4.974, -16.875], [-0.865, 4.208, -16.834], [-3.223, 7.305, -16.824], [-0.048, 9.773, -16.792], [-1.244, 1.385, -16.761], [-2.843, 10.16, -16.758], [-6.045, 7.75, -16.742], [-0.455, 6.951, -16.685], [-3.658, 4.556, -16.673], [-4.045, 11.785, -15.061], [-4.478, 8.95, -15.02], [0.38, 2.582, -15.01], [0.782, 5.343, -14.913], [1.213, 8.148, -14.919], [-4.857, 6.166, -14.881], [-5.282, 3.379, -14.88], [-1.703, 8.536, -14.873], [-2.415, 2.99, -14.866], [-2.066, 5.736, -14.772], [-0.041, 9.676, -13.344], [2.526, 6.635, -13.293], [-6.628, 4.92, -13.276], [-0.412, 7.071, -13.202], [-3.421, 7.665, -13.068], [-0.618, 4.04, -13.063], [-3.703, 4.37, -12.997], [0.057, 2.046, -11.513], [-4.033, 9.824, -11.501], [-3.954, 6.086, -11.275], [-0.052, 5.79, -11.234], [-3.971, 2.354, -11.129], [-2.086, 10.1, -9.964], [-1.894, 1.92, -9.956], [-6.066, 6.097, -9.953], [2.097, 5.905, -9.954], [-2.012, 5.987, -9.797], [2.025, 7.946, -8.557], [-6.053, 4.071, -8.529], [-2.011, 8.072, -8.524], [-1.971, 3.942, -8.468], [-6.008, 8.005, -8.445], [0.011, 8.032, -7.123], [-4.022, 3.992, -7.112], [3.996, 8.018, -7.089], [-3.982, 8.011, -7.066], [-0.002, 4.017, -7.038], [-0.002, 10.015, -5.675], [-4.003, 5.994, -5.673], [-4.006, 10.024, -5.663], [-0.004, 1.995, -5.654], [0.0, 6.04, -5.668], [2.004, 6.011, -4.25], [-2.004, 2.004, -4.25], [-2.004, 6.011, -4.25], [-2.004, 10.018, -4.25], [-6.011, 6.011, -4.25], [2.004, 8.014, -2.834], [-2.004, 4.007, -2.834], [-2.004, 8.014, -2.834], [-6.011, 4.007, -2.834], [-6.011, 8.014, -2.834], [-4.007, 8.014, -1.417], [0.0, 0.0, -1.417], [0.0, 4.007, -1.417], [0.0, 8.014, -1.417], [-4.007, 4.007, -1.417], [-4.007, 10.018, 0.0], [0.0, 2.004, 0.0], [0.0, 6.011, 0.0], [0.0, 10.018, 0.0], [-4.007, 6.011, 0.0], [-2.004, 6.011, 1.417], [-2.004, 10.018, 1.417], [-6.011, 6.011, 1.417], [2.004, 6.011, 1.417], [-2.004, 2.004, 1.417], [-2.004, 8.014, 2.834], [-6.011, 4.007, 2.834], [-6.011, 8.014, 2.834], [2.004, 8.014, 2.834], [-2.004, 4.007, 2.834], [0.0, 4.007, 4.25], [0.0, 8.014, 4.25], [-4.007, 4.007, 4.25], [-4.007, 8.014, 4.25], [0.0, 0.0, 4.25], [-0.032, 6.01, 5.675], [0.099, 10.022, 5.701], [-4.06, 5.975, 5.672], [-3.98, 10.054, 5.672], [-0.017, 2.0, 5.637], [1.992, 6.136, 7.043], [-6.09, 5.948, 7.074], [-2.057, 5.881, 7.073], [-1.902, 10.099, 7.052], [-1.894, 1.992, 7.198], [-2.287, 8.005, 8.259], [1.991, 4.059, 8.361], [-6.096, 4.014, 8.593], [-1.853, 3.982, 8.686], [1.99, 8.004, 8.678], [-4.22, 8.106, 10.015], [-4.04, 11.23, 10.11], [0.415, 4.436, 10.118], [-4.705, 5.137, 10.279], [-2.439, 2.082, 10.278], [-1.324, 7.693, 10.34], [2.437, 5.689, 11.848], [-3.192, 6.494, 11.869], [-2.808, 9.33, 11.877], [-5.99, 6.905, 11.882], [-0.354, 6.07, 11.97], [0.031, 8.937, 12.027], [-6.407, 4.1, 12.006], [2.83, 8.525, 12.022], [-0.772, 3.258, 12.029], [-3.581, 3.669, 12.036], [-4.392, 8.114, 13.648], [1.236, 7.278, 13.739], [0.44, 1.693, 13.739], [-1.188, 10.512, 13.757], [-1.973, 4.901, 13.758], [-1.625, 7.694, 13.834], [0.879, 4.496, 13.848], [-4.008, 10.874, 13.861], [-4.781, 5.318, 13.862], [-2.373, 2.088, 13.926], [-3.184, 6.495, 15.771], [2.433, 5.696, 15.781], [0.016, 8.884, 15.777], [-6.392, 4.085, 15.777], [-0.765, 3.31, 15.787], [-5.986, 6.895, 15.779], [-0.378, 6.097, 15.752], [-2.785, 9.299, 15.773], [2.838, 8.496, 15.799], [-3.594, 3.693, 15.791], [-4.388, 8.095, 17.68], [1.236, 7.292, 17.678], [-1.196, 10.498, 17.676], [0.431, 1.693, 17.671], [-1.982, 4.902, 17.669], [-4.8, 5.293, 17.681], [0.84, 4.505, 17.68], [-1.584, 7.692, 17.678], [-3.982, 10.898, 17.694], [-2.378, 2.089, 17.68], [-3.185, 6.489, 19.569], [2.435, 5.692, 19.615], [0.026, 8.902, 19.572], [-6.394, 4.093, 19.61], [-0.771, 3.299, 19.568], [-5.988, 6.897, 19.581], [-0.361, 6.09, 19.584], [-2.794, 9.304, 19.595], [2.837, 8.496, 19.594], [-3.597, 3.696, 19.575]]}, "structure_relaxed_in_r2scan": {"lattice_angstrom": [[4.007, 8.015, 0.0], [-8.015, 4.007, 0.0], [-3.941, 1.132, 38.302]], "species": ["Pt", "Pt", "Pt", "Pt", "Pt", "Ti", "Ti", "Ti", "Ti", "Ti", "Pt", "Pt", "Pt", "Pt", "Pt", "Pt", "Pt", "Pt", "Pt", "Pt", "Zn", "Zn", "Zn", "Zn", "Zn", "Zn", "Zn", "Se", "Se", "Se", "Se", "Se", "Zn", "Zn", "Zn", "Zn", "Zn", "Se", "Se", "Se", "Se", "Se", "Zn", "Zn", "Zn", "Zn", "Zn", "Se", "Se", "Se", "Se", "Se", "Zn", "Zn", "Zn", "Zn", "Zn", "Se", "Se", "Se", "Se", "Se", "Zn", "Zn", "Zn", "Zn", "Zn", "Se", "Se", "Se", "Se", "Se", "Zn", "Zn", "Zn", "Zn", "Zn", "Se", "Se", "Se", "Se", "Se", "Zn", "Zn", "Zn", "Zn", "Zn", "Se", "Se", "Se", "Se", "Se", "Zn", "Zn", "Zn", "Zn", "Zn", "Se", "Se", "Se", "Se", "Se", "Zn", "Zn", "Zn", "Zn", "Zn", "Zn", "Pt", "Pt", "Pt", "Pt", "Pt", "Pt", "Pt", "Pt", "Pt", "Pt", "Ti", "Ti", "Ti", "Ti", "Ti", "Pt", "Pt", "Pt", "Pt", "Pt", "Pt", "Pt", "Pt", "Pt", "Pt", "Pt", "Pt", "Pt", "Pt", "Pt", "Ti", "Ti", "Ti", "Ti", "Ti", "Pt", "Pt", "Pt", "Pt", "Pt", "Pt", "Pt", "Pt", "Pt", "Pt", "Pt", "Pt", "Pt", "Pt", "Pt"], "cartesian_positions_angstrom": [[2.326, 6.572, -16.883], [-6.414, 4.963, -16.872], [-0.869, 4.197, -16.847], [-3.214, 7.317, -16.844], [-0.051, 9.779, -16.812], [-1.25, 1.394, -16.735], [-2.841, 10.154, -16.73], [-6.044, 7.748, -16.748], [-0.456, 6.961, -16.688], [-3.651, 4.554, -16.681], [-4.049, 11.788, -15.073], [-4.482, 8.949, -15.04], [0.386, 2.59, -15.016], [0.782, 5.339, -14.936], [1.195, 8.167, -14.939], [-4.853, 6.185, -14.906], [-5.268, 3.376, -14.904], [-1.692, 8.548, -14.898], [-2.426, 2.994, -14.887], [-2.057, 5.744, -14.84], [-0.044, 9.697, -13.334], [2.537, 6.597, -13.328], [-6.637, 4.94, -13.307], [-0.418, 7.059, -13.207], [-3.502, 7.711, -13.062], [-0.534, 4.016, -13.057], [-3.697, 4.38, -13.011], [0.064, 2.02, -11.495], [-4.048, 9.853, -11.467], [-3.936, 6.081, -11.278], [-0.071, 5.792, -11.226], [-3.976, 2.327, -11.102], [-2.089, 10.097, -9.945], [-1.897, 1.918, -9.941], [-6.045, 6.099, -9.957], [2.074, 5.894, -9.944], [-2.018, 5.984, -9.78], [2.022, 7.941, -8.546], [-6.054, 4.073, -8.518], [-2.013, 8.068, -8.51], [-1.973, 3.938, -8.457], [-6.008, 7.997, -8.437], [0.01, 8.03, -7.12], [-4.025, 3.989, -7.111], [3.994, 8.016, -7.084], [-3.984, 8.008, -7.059], [-0.002, 4.014, -7.033], [-0.002, 10.013, -5.674], [-4.003, 5.991, -5.671], [-4.005, 10.022, -5.66], [-0.004, 1.994, -5.65], [0.001, 6.038, -5.666], [2.004, 6.011, -4.25], [-2.004, 2.004, -4.25], [-2.004, 6.011, -4.25], [-2.004, 10.018, -4.25], [-6.011, 6.011, -4.25], [2.004, 8.014, -2.834], [-2.004, 4.007, -2.834], [-2.004, 8.014, -2.834], [-6.011, 4.007, -2.834], [-6.011, 8.014, -2.834], [-4.007, 8.014, -1.417], [0.0, 0.0, -1.417], [0.0, 4.007, -1.417], [0.0, 8.014, -1.417], [-4.007, 4.007, -1.417], [-4.007, 10.018, 0.0], [0.0, 2.004, 0.0], [0.0, 6.011, 0.0], [0.0, 10.018, 0.0], [-4.007, 6.011, 0.0], [-2.004, 6.011, 1.417], [-2.004, 10.018, 1.417], [-6.011, 6.011, 1.417], [2.004, 6.011, 1.417], [-2.004, 2.004, 1.417], [-2.004, 8.014, 2.834], [-6.011, 4.007, 2.834], [-6.011, 8.014, 2.834], [2.004, 8.014, 2.834], [-2.004, 4.007, 2.834], [0.0, 4.007, 4.25], [0.0, 8.014, 4.25], [-4.007, 4.007, 4.25], [-4.007, 8.014, 4.25], [0.0, 0.0, 4.25], [-0.027, 6.011, 5.672], [0.104, 10.021, 5.701], [-4.061, 5.976, 5.666], [-3.977, 10.056, 5.665], [-0.011, 2.002, 5.634], [2.001, 6.116, 7.038], [-6.088, 5.974, 7.082], [-2.056, 5.896, 7.065], [-1.902, 10.091, 7.052], [-1.882, 1.985, 7.194], [-2.281, 8.007, 8.252], [1.989, 4.07, 8.376], [-6.075, 4.027, 8.586], [-1.887, 3.976, 8.668], [2.006, 7.995, 8.675], [-4.222, 8.111, 10.041], [-4.02, 11.286, 10.114], [0.332, 4.411, 10.085], [-4.719, 5.132, 10.315], [-2.439, 2.069, 10.304], [-1.321, 7.696, 10.343], [2.441, 5.682, 11.918], [-3.194, 6.498, 11.912], [-2.811, 9.313, 11.926], [-6.0, 6.903, 11.925], [-0.357, 6.064, 11.987], [0.029, 8.928, 12.045], [-6.411, 4.103, 12.017], [2.855, 8.538, 12.043], [-0.769, 3.25, 12.046], [-3.597, 3.653, 12.057], [-4.388, 8.105, 13.688], [1.219, 7.284, 13.732], [0.448, 1.695, 13.77], [-1.203, 10.497, 13.766], [-1.97, 4.902, 13.737], [-1.61, 7.69, 13.862], [0.856, 4.499, 13.873], [-4.01, 10.878, 13.878], [-4.763, 5.321, 13.878], [-2.383, 2.081, 13.933], [-3.185, 6.506, 15.78], [2.433, 5.687, 15.781], [0.014, 8.888, 15.784], [-6.391, 4.086, 15.768], [-0.766, 3.304, 15.784], [-5.982, 6.892, 15.776], [-0.376, 6.1, 15.77], [-2.784, 9.3, 15.776], [2.837, 8.499, 15.79], [-3.593, 3.692, 15.787], [-4.385, 8.098, 17.669], [1.231, 7.294, 17.668], [-1.184, 10.497, 17.666], [0.428, 1.689, 17.658], [-1.981, 4.9, 17.666], [-4.789, 5.29, 17.665], [0.837, 4.496, 17.664], [-1.583, 7.698, 17.674], [-3.986, 10.903, 17.668], [-2.383, 2.09, 17.663], [-3.19, 6.493, 19.546], [2.437, 5.692, 19.568], [0.026, 8.904, 19.551], [-6.397, 4.093, 19.562], [-0.771, 3.292, 19.541], [-5.986, 6.893, 19.546], [-0.367, 6.086, 19.561], [-2.793, 9.312, 19.56], [2.838, 8.497, 19.554], [-3.589, 3.698, 19.553]]}}], "notes_on_the_results": {"notes": ["the chemical potentials given are in the middle of the range that the two crystals allow; the search could add or remove atoms at those, as if from a reservoir, and the interface energy includes what that gained; had the two crystals been their only source, with pure elements left over, the same cells would give about 2.4 J/m², or less if those elements reacted in turn", "the calculated gap is 0.2 to 0.4 eV narrower than the measured one"]}, "run_times": ["structure search with the learned potential PET-MAD, 3 runs (116 to 158 atoms): 605 to 744 s each on 16 vCPUs (AMD EPYC).", "r²SCAN relaxation in our DFT code, 2 runs (116 to 158 atoms): 76 to 213 s each on 16 vCPUs (AMD EPYC).", "r²SCAN single point in our DFT code (116 atoms): 503 s on 16 vCPUs (AMD EPYC).", "r²SCAN single point in our DFT code (158 atoms): 270 s on 60 vCPUs (AMD EPYC)."]}